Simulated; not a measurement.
{"formula": "Zr5Te6", "space_group": "P-3m1", "property": "Raman spectrum", "method": {"name": "harmonic modes at Γ, from force constants by displacements in r²SCAN+rVV10", "program": "The DFT code, with our own scripts for the modes and their symmetries", "known_error": "In our tests on 8 metals, half of 23 measured Raman lines were met within 2.1%, but three were 13 to 15% off."}, "notes": ["Only a few kinds of bond are examined in naming a mode's motion, so it may also stretch others.", "The lines' areas aren't calculated.", "The k-points can move a metal's low modes far: in our tests a denser mesh raised one by half in one metal, and made a large imaginary one real in another.", "The values leave out spin–orbit coupling."], "caution": "Some of these results are doubtful; see the notes after them.", "values": {"lines_allowed_by_symmetry": 25, "strongest_line_cm-1": null, "strongest_line_percent_of_area": null, "strongest_line_efficiency_1e-9_per_cm_per_sr": null, "total_efficiency_1e-9_per_cm_per_sr": null, "lines": [{"frequency_cm-1": 41, "symmetry": "Eg", "kinetic_energy_and_motion": "Te 53%, Zr 47%"}, {"frequency_cm-1": 64, "symmetry": "Eg", "kinetic_energy_and_motion": "Te 58%, Zr 42%"}, {"frequency_cm-1": 76, "symmetry": "Eg", "kinetic_energy_and_motion": "Te 68%, Zr 32%"}, {"frequency_cm-1": 91, "symmetry": "Eg", "kinetic_energy_and_motion": "Te 69%, Zr 31%"}, {"frequency_cm-1": 92, "symmetry": "A1g", "kinetic_energy_and_motion": "Te 67%, Zr 33%"}, {"frequency_cm-1": 100, "symmetry": "Eg", "kinetic_energy_and_motion": "Te 74%, Zr 26%"}, {"frequency_cm-1": 102, "symmetry": "A1g", "kinetic_energy_and_motion": "Te 68%, Zr 32%"}, {"frequency_cm-1": 112, "symmetry": "Eg", "kinetic_energy_and_motion": "Te 63%, Zr 37%"}, {"frequency_cm-1": 114, "symmetry": "A1g", "kinetic_energy_and_motion": "Te 64%, Zr 36%"}, {"frequency_cm-1": 115, "symmetry": "A1g", "kinetic_energy_and_motion": "Te 96%"}, {"frequency_cm-1": 118, "symmetry": "Eg", "kinetic_energy_and_motion": "Te 88%"}, {"frequency_cm-1": 121, "symmetry": "Eg", "kinetic_energy_and_motion": "Te 80%, Zr 20%"}, {"frequency_cm-1": 132, "symmetry": "Eg", "kinetic_energy_and_motion": "Te 74%, Zr 26%"}, {"frequency_cm-1": 134, "symmetry": "A1g", "kinetic_energy_and_motion": "Te 97%"}, {"frequency_cm-1": 151, "symmetry": "Eg", "kinetic_energy_and_motion": "Zr 59%, Te 41%"}, {"frequency_cm-1": 155, "symmetry": "A1g", "kinetic_energy_and_motion": "Te 88%"}, {"frequency_cm-1": 166, "symmetry": "Eg", "kinetic_energy_and_motion": "Te 56%, Zr 44%; stretches Zr–Te"}, {"frequency_cm-1": 179, "symmetry": "Eg", "kinetic_energy_and_motion": "Zr 60%, Te 40%; stretches Zr–Te"}, {"frequency_cm-1": 180, "symmetry": "A1g", "kinetic_energy_and_motion": "Zr 58%, Te 42%; stretches Zr–Te"}, {"frequency_cm-1": 187, "symmetry": "Eg", "kinetic_energy_and_motion": "Zr 59%, Te 41%; stretches Zr–Te"}, {"frequency_cm-1": 188, "symmetry": "Eg", "kinetic_energy_and_motion": "Zr 62%, Te 38%; stretches Zr–Te"}, {"frequency_cm-1": 190, "symmetry": "A1g", "kinetic_energy_and_motion": "Zr 60%, Te 40%; stretches Zr–Te"}, {"frequency_cm-1": 194, "symmetry": "A1g", "kinetic_energy_and_motion": "Zr 61%, Te 39%; stretches Zr–Te"}, {"frequency_cm-1": 197, "symmetry": "Eg", "kinetic_energy_and_motion": "Zr 71%, Te 29%; stretches Zr–Te"}, {"frequency_cm-1": 213, "symmetry": "Eg", "kinetic_energy_and_motion": "Zr 71%, Te 29%; stretches Zr–Te"}], "optical_modes_by_where_symmetry_allows_them": {"Raman": "9A1g + 16Eg", "infrared": "11A2u + 16Eu", "neither Raman nor infrared": "5A1u + 7A2g"}}, "structure": {"cell": {"a": 11.764, "c": 7.111}, "sites": [["Zr", "1a", 0, 0, 0], ["Zr", "2d", "1/3", "2/3", 0.4888], ["Zr", "6g", 0.2976, 0, 0], ["Zr", "6h", 0.3634, 0, 0.5], ["Te", "6i", 0.1068, 0.8932, 0.2898], ["Te", "6i", 0.2244, 0.7756, 0.7546], ["Te", "6i", 0.441, 0.559, 0.2083]], "relaxed_in": "r²SCAN+rVV10", "starting_structure": "a calculated one from the Materials Project"}, "ground_state": {"method": "r²SCAN+rVV10", "program": "dft", "energy_above_hull_meV_per_atom": 21, "magnetic_order": "none"}, "notes_on_the_results": {"notes": ["In r²SCAN+rVV10 the crystal has no gap, so any laser would be in resonance.", "In its harmonic spectrum, by frozen waves, a mode at Γ or on the zone's boundary is too soft, beside the calculation's noise, to be sure of its frequency or that it's real."]}, "run_times": {"this_property": ["r²SCAN+rVV10 finite-difference Γ-point phonons with their ground state (33 atoms, 144 k-points): 92 min on 16 vCPUs (AMD EPYC)."]}}